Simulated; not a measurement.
{"formula": "Cs4Rb2BiAs", "space_group": "P-6m2", "property": "Bader charges", "method": {"name": "r²SCAN+rVV10, with Bader's analysis of the density", "program": "our DFT code", "known_error": "In our tests on over 100 crystals, our DFT code's and VASP's mean charges of an element differed by 0.01 e in the median, and by about 0.3 e at most, in perchlorates, where our DFT code's match a calculation with all the electrons."}, "notes": ["A Bader charge is not an oxidation state: in a salt it's usually smaller, and in an alloy it also counts how the atoms share the space.", "Our own script averages the atoms' charges, and gives any maximum of the density on a bond between two like atoms of a non-metal or metalloid to those atoms.", "The values leave out spin–orbit coupling.", "The remaining notes are on the crystal's structure and ground state.", "Without spin–orbit coupling, the gap in r²SCAN+rVV10 of a compound of Pb, Bi or Po can be far wider than the real one, as it is in PbTe and Bi₂Te₃.", "With spin–orbit coupling a gap in r²SCAN+rVV10 is usually too narrow, so it needn't be nearer the real one than the gap without."], "values": {"mean_charges_e": {"Cs": 0.62, "Rb": 0.66, "Bi": -1.87, "As": -1.92}, "mean_basin_volumes_Å3": {"Cs": 45.3, "Rb": 34.9, "Bi": 73.2, "As": 63.4}}, "structure": {"cell": {"a": 6.274, "c": 11.605}, "sites": [["Cs", "2g", 0, 0, 0.3391], ["Cs", "2h", "1/3", "2/3", 0.1742], ["Rb", "1e", "2/3", "1/3", 0], ["Rb", "1f", "2/3", "1/3", 0.5], ["Bi", "1a", 0, 0, 0], ["As", "1d", "1/3", "2/3", 0.5]], "relaxed_in": "r²SCAN+rVV10", "starting_structure": "a calculated one from the Open Quantum Materials Database"}, "ground_state": {"method": "r²SCAN+rVV10", "program": "our DFT code", "energy_above_hull_meV_per_atom": 20, "magnetic_order": "none"}, "notes_on_the_results": {"notes": ["The basins leave out 2% of the cell, where the density is under 0.001 electrons per bohr³.", "The remaining notes are on the crystal's structure and ground state.", "Spin–orbit coupling takes the ground state's density of states at the Fermi level from 0.00 to 0.15 per eV per atom."]}, "run_times": {"this_property": ["Our DFT code, r²SCAN+rVV10 single point with Bader charges (8 atoms, 144 k-points): 20 s on 4 vCPUs (AMD EPYC)."]}}